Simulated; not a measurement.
{"film": "amorphous In–Ga–Zn oxide (In:Ga:Zn = 2:1:1)", "defect": "one added H", "series": "Added H atoms in amorphous In–Ga–Zn oxide (In:Ga:Zn = 2:1:1), from site to site", "method": "Plane-wave PAW DFT in our DFT code, at the one k-point (¼, ¼, ¼) and at the film's own fixed lattice. r²SCAN found the structures, with the middle of a smooth cutoff at 330 eV in the searches and then at 540 eV. HSE06, DD-PBE0 and HISS are single points at those structures, at 510 eV. DD-PBE0 has 1/ε∞ = 0.267 of exact exchange, by the film's calculated ε∞, and HISS is a double range-separated hybrid. An even number of electrons was relaxed without spin, and then tested for a lower magnetic state in r²SCAN, but in the hybrids only at saddles with a narrow gap. \"HSE06, relaxed\" is no single point, but has each structure converged again in HSE06. At each charge DFT relaxed starting structures about the site, and for a full shell that stayed there a learned potential proposed more. The lowest form at the site was taken, which needn't be the lowest in the cell. Where hops were searched, it then settled, step by step, into any lower minimum that it reaches with its electrons kept, either over less than 0.2 eV or, if that minimum is no hop away, by a way no higher than its lowest hop. Values are for the settled form unless they say otherwise. H was searched throughout one sphere, of radius 3.5 Å about an O, so its forms lie at different places. At +1 it's a hydroxyl. At −1 it was searched as H⁻ on metal, and separately as a hydroxyl beside two electrons that metals trap within 4.2 Å of the H, and a level takes the lower of those in each method unless it says otherwise. That second search mostly began by drawing two metals together as the O between them made way. It had no learned potential, hops or settling, so how fast its form arises is unknown, and charge 0 wasn't started from it. A formation energy has the Fermi level at the conduction edge, counts O from ½O₂ and H from ½H₂ at rest, and has Kumagai and Oba's correction for a charge's images. A level (q/q′) is the Fermi level at which those charges tie. Levels are counted from the same method's conduction edge in the perfect cell, with its atoms at rest, so a negative one is in the gap and a positive one in the band. That edge is at Γ, from a 2×2×2 mesh. Electrons that spread over more than a quarter of the atoms are the band's, and give no value. Atoms' shares and charges, lengths and harmonic wavenumbers are r²SCAN's. A free energy adds the ideal gas and three modes for each atom that comes or goes, and no other change in the film's vibrations or edges. To see whether the glass itself had relaxed, each full shell's form was undone, with any missing O put back in the best of up to 25 holes. A form one hop away wasn't, and may include such a gain. It's the end of one of the lowest few hops, and others may end lower. In, Ga and Zn count as bonded to O within 2.65, 2.35 and 2.5 Å, and to H within 2.45, 2.2 and 2.25. A bond to O is broken or made if it passes that by 0.15 Å on both sides. Coordinates are in Å from the O, the vacant site, the H or the middle of two H.", "film's_making": "The film is modelled by 8 cubic, periodic and stoichiometric cells of 171 atoms, with no surface and no hydrogen of their own. A learned potential cooled each from a melt, at 10 K/ps from 1,900 to 700 K, at no pressure. r²SCAN relaxed the cells to zero pressure, though a cube keeps a shear stress of about 1 GPa, and aged them: it put a vacancy (neutral, and +2) or a proton at each O, or a hydride beside each metal atom, relaxed, undid that and relaxed again, and kept any form that was over 0.04 eV lower with no O–O or metal–metal bond. A wider search can still find lower ones. A sputtered or ALD film isn't made so, and its structure may differ.", "known_errors": "At 34 sites r²SCAN's search was repeated with twice the effort and another seed. Of their 60 forms, 49 kept their energy within 0.05 eV. Seven came out lower, by up to 0.4 eV (about 30% of r²SCAN's gap), and four higher, by up to 0.75. Forms in five compositions were relaxed again in cells eight times as large, in r²SCAN at the lower cutoff and with no new search. Some bare vacancies then gave their electrons to the band, and fell by 0.4 to 1.5 eV (30% of r²SCAN's gap or more), so the small cell can hold forms that a film wouldn't. They were all three neutral ones whose filled level lay within 0.3 eV of the conduction edge, three of 13 from there to 0.7, and seven of nine at +1 within 0.6, but none of 13 deeper forms. With electrons kept at the defect, 39 levels moved by 0.05 eV (root mean square; 4% of that gap), and 81 formation energies by 0.06, but 20 others, in which more than five atoms move over 0.5 Å, by 0.18 (15%). At the same structures, 16 r²SCAN levels differed in VASP by 0.04 eV, and 40 formation energies by 0.07 (root mean squares; 3 and 5% of the gap). From each method's conduction edge, 29 levels lay on average 0.57 eV higher in r²SCAN than in the RPA with G₀W₀'s edge, and 0.40 higher in HSE06 (19 and 14% of G₀W₀'s gap). DD-PBE0's and HISS's differed from the RPA's by 2 and 5% of it (root mean squares), though their gaps are 17% wider. Those tests were made before the hydroxyl was searched at −1. With about twice the starts its energy stayed within 0.05 eV at 17 of 24 sites, fell at six, by up to 0.3 eV (about 25% of r²SCAN's gap), and rose at one, by 0.4. A site then also starts from the whole cell's other minima, which lowered about one in eight, by a median of 0.3 eV and up to 1.2. Others may be missed by as much. In cells eight times as large, 20 forms with two electrons trapped beside one H were relaxed again too. Five of the nine whose filled level lay over r²SCAN's conduction edge or within 0.3 eV of it gave them to the band, but none of 11 deeper ones. With their electrons kept, their levels moved by 0.05 eV (root mean square; 3% of r²SCAN's gap). With the hydroxyl, 13 r²SCAN levels differed in VASP by 0.02 eV (2% of the gap), and 11 lay on average 0.57 eV over the RPA's, HSE06's 0.36 over, DD-PBE0's 0.04 under and HISS's 0.06 over (19, 12, 1 and 2% of G₀W₀'s gap). The correction for images puts its whole charge at the H, which by a model of two point charges lowers its level by about 0.02 eV.", "lab_check": "We found no measured thermodynamic level or formation energy of this defect in an amorphous film, so those and their trends with composition are unchecked. r²SCAN and HSE06 make H a shallow donor in crystalline ZnO, In₂O₃ and β-Ga₂O₃, as H or muonium is observed to be, while DD-PBE0 and HISS put its (+1/−1) level 0.3 eV under β-Ga₂O₃'s conduction edge. In dense amorphous InGaZnO₄ each method makes the lowest H⁺ stabler than the lowest H⁻ up to the conduction edge, in all eight cells, and in HSE06 no neutral atom was stable at any of 58 sites, as measured carriers and muons imply. A hydroxyl beside two trapped electrons, which was searched after that check, is stabler than the cell's lowest H⁺ at the edge in one of them in DD-PBE0 and HISS, and in none in r²SCAN or HSE06. With no bar set, H⁻'s filled level there (at the 50 or so sites where it stood out from the valence band) was on average 27% shallower in HSE06 than a measured state that grows with H but may be OH's, and 3 to 6% deeper in HISS and DD-PBE0. Five of hydrogen's harmonic wavenumbers in crystalline ZnO and In₂O₃ were 5.3% from measured ones in r²SCAN (root mean square, with the stretches' anharmonicity taken out), which just misses our bar of 5%. HSE06's gap of amorphous InGaZnO₄ is 21% under measured ones, and DD-PBE0's and HISS's are 8 to 9% over.", "cell": {"atoms": "In36 Ga18 Zn18 O99", "side_Å": 13.01, "film's_density_g/cm³": 6.1}, "site": "cell 2, site 84, an O that was chosen at random, apart from its cell's others", "cell's_gap_eV": {"r²SCAN": 1.25, "HSE06": 2.3, "DD-PBE0": 3.16, "HISS": 3.23, "HSE06, relaxed": 2.42}, "calculated_static_permittivity_in_the_correction": 13.8, "charges": [{"charge": "+1", "starting_structures": "59, of which 14 went to another place or bonding", "hydrogen_is": "a hydroxyl", "hydrogen": [{"nearest_O_Å": 0.996, "next_O_Å": 1.68, "between_those_O_Å": 2.67, "nearest_O's_metals": "Zn at 2.02 Å (4 O), Zn at 2.09 Å (5 O), In at 2.17 Å (6 O)", "Bader_charge_e": 0.61}], "from_the_chosen_site_Å": 2.26, "film's_change": {"furthest_move": "O by 1.49 Å", "move_over_0.5_Å": "6 O, 1 In, 3 Zn and 1 Ga", "bonds_broken": "4 In–O, 2 Ga–O and 2 Zn–O", "bonds_made": "4 In–O, 1 Ga–O and 2 Zn–O"}, "atoms_within_3.5_Å_xyz": "H 0.00 0.00 0.00; O 0.68 -0.33 0.65; O -1.05 0.71 -1.10; Zn -0.13 0.35 2.38; In 2.54 0.33 -0.23; Zn 1.13 -2.32 0.21; O 1.52 -0.36 -2.08; O -0.99 1.89 1.65; Ga -1.95 1.88 0.09; O -0.61 -2.57 -0.90; In -2.03 -1.05 -1.69; In 0.67 1.58 -2.34; O -1.09 -1.42 2.53; O 1.94 2.33 -0.83", "H's_wavenumbers_cm⁻¹": [3092, 1171, 1072], "formation_energy_eV": {"r²SCAN": -1.29, "HSE06": -1.09, "DD-PBE0": -0.71, "HISS": -0.67, "HSE06, relaxed": -1.06}, "of_which_the_images'_correction_in_r²SCAN_eV": 0.04}, {"charge": "0", "searched_without": "any start from the hydroxyl beside trapped electrons, which with one electron may be a form too, and the lowest", "starting_structures": "2, of which 2 gave electrons to the conduction band", "no_form": "r²SCAN found none here, and the hybrids weren't tried."}, {"charge": "−1", "searched_as": "H⁻ on metal", "starting_structures": "45, of which 14 went to another place or bonding and 14 gave electrons to the conduction band", "hydrogen_is": "H on metal", "hydrogen": [{"nearest_O_Å": 2.453, "its_metals": "Zn at 1.62 Å (3 O), Ga at 1.83 Å (4 O)", "Bader_charge_e": -0.46}], "from_the_chosen_site_Å": 3.96, "film's_change": {"furthest_move": "O by 0.66 Å", "move_over_0.5_Å": "1 O"}, "atoms_within_3.5_Å_xyz": "H 0.00 0.00 0.00; Zn -1.62 -0.06 0.01; Ga 1.57 -0.94 -0.08; O 2.13 0.46 -1.12; O 1.60 -1.27 1.69; O -1.89 -1.82 -0.74; O 0.91 -2.33 -1.13; O -0.65 2.64 0.42; O -1.69 0.06 2.22; In 0.98 0.12 -2.79; In -0.09 -1.50 2.82; O -3.02 1.13 -0.55; Zn -0.24 2.95 -1.50; Zn -0.88 -2.42 -2.30", "H's_wavenumbers_cm⁻¹": [1699, 780, 555], "highest_filled_Kohn–Sham_level_with_over_8%_on_H,_where_near_or_over_the_valence_edge_eV": {"r²SCAN": -0.82, "HSE06": -1.76, "DD-PBE0": -2.6, "HISS": -2.58, "HSE06, relaxed": -1.81}, "formation_energy_eV": {"r²SCAN": 1.27, "HSE06": 1.17, "DD-PBE0": 0.8, "HISS": 0.82, "HSE06, relaxed": 1.12}, "of_which_the_images'_correction_in_r²SCAN_eV": 0.1, "a_lower_form_one_hop_away": {"hop": "H moves among the metals", "barrier_in_r²SCAN_eV": 0.9, "formation_energy_eV": {"r²SCAN": 1.02, "HSE06": 0.9, "DD-PBE0": 0.52, "HISS": 0.51, "HSE06, relaxed": 0.85}}, "to_add_for_a_free_energy_eV": {"for its H, against 0.05 bar of H₂": {"100 °C": 0.3, "250 °C": 0.42}}}, {"charge": "−1", "searched_as": "a hydroxyl beside two trapped electrons", "starting_structures": "94, of which 59 gave electrons to the conduction band, 14 went to another place or bonding and 4 trapped their charge elsewhere in the film, but the structure given came from the searches for H⁻ and its hops", "hydrogen_is": "a hydroxyl", "hydrogen": [{"nearest_O_Å": 0.969, "next_O_Å": 2.43, "between_those_O_Å": 3.19, "nearest_O's_metals": "In at 2.13 Å (5 O), In at 2.27 Å (6 O)", "Bader_charge_e": 0.57}], "trapped_electrons": {"of_the_highest_filled_level": "In with 4 O has 20% (and gains 0.55 e), In with 4 O has 16% (and gains 0.42 e)", "closest_of_those_metals": "In–In at 2.80 Å, against 3.39 in the perfect film"}, "from_the_chosen_site_Å": 2.92, "film's_change": {"furthest_move": "O by 1.41 Å", "move_over_0.5_Å": "1 O, 1 Ga and 1 Zn", "bonds_broken": "2 In–O, 1 Ga–O and 1 Zn–O", "bonds_made": "1 In–O, 1 Ga–O and 1 Zn–O"}, "atoms_within_3.5_Å_xyz": "H 0.00 0.00 0.00; O -0.29 0.06 -0.92; O 0.00 1.52 1.90; In -1.25 -1.75 -1.51; O 1.35 -1.50 1.77; In 1.49 0.96 -2.02; Zn 1.09 0.17 2.59; Ga -1.57 2.08 1.07; O 2.51 -0.83 -1.39; O -2.92 1.05 0.53; O 0.29 -3.06 -0.74; Zn 2.24 -2.26 0.12; O 2.66 1.93 -0.58; O -0.83 3.27 -0.11", "H's_wavenumbers_cm⁻¹": [3695, 923, 487], "trapped_electrons'_Kohn–Sham_level_eV": {"r²SCAN": -0.1, "HSE06": -0.62, "DD-PBE0": -1.38, "HISS": -1.09, "HSE06, relaxed": -0.78}, "formation_energy_eV": {"r²SCAN": 0.59, "HSE06": 0.46, "DD-PBE0": 0.11, "HISS": 0.28, "HSE06, relaxed": 0.41}, "of_which_the_images'_correction_in_r²SCAN_eV": 0.07, "to_add_for_a_free_energy_eV": {"for its H, against 0.05 bar of H₂": {"100 °C": 0.43}}, "relaxed_at_+1,_in_r²SCAN_at_the_lower_cutoff": {"over_the_form_given_at_+1_eV": 1.01, "film's_furthest_atom_from_its_first_place_Å": 1.01}}], "level_(+1/−1)_from_the_conduction_edge_eV": {"r²SCAN": 0.94, "HSE06": 0.77, "DD-PBE0": 0.41, "HISS": 0.47, "HSE06, relaxed": 0.73}, "that_level_with_each_form_at_−1_eV": {"searched as H⁻ on metal": {"r²SCAN": 1.28, "HSE06": 1.13, "DD-PBE0": 0.76, "HISS": 0.75, "HSE06, relaxed": 1.09}, "searched as a hydroxyl beside two trapped electrons": {"r²SCAN": 0.94, "HSE06": 0.77, "DD-PBE0": 0.41, "HISS": 0.47, "HSE06, relaxed": 0.73}}, "that_level_with_the_lower_forms_one_hop_away_eV": {"r²SCAN": 0.94, "HSE06": 0.77, "DD-PBE0": 0.41, "HISS": 0.47, "HSE06, relaxed": 0.73}, "stable_charge_at_the_conduction_edge,_before_any_hop": {"r²SCAN": "+1", "HSE06": "+1", "DD-PBE0": "+1", "HISS": "+1", "HSE06, relaxed": "+1"}, "those_methods_agree_on_it": true, "repeats": [{"method": "Exact exchange with RPA correlation in our DFT code, on r²SCAN's orbitals, with a screening cutoff of 200 eV and at the same k-point and structures. The program warns of so coarse a mesh, but in one InGaZnO₄ cell a 2×2×2 one moved a level and two barriers by under 0.01 eV (about 1% of a barrier). The gap and the edge are G₀W₀'s, on r²SCAN, with a 2×2×2 mesh and a screening cutoff of 100 eV, and the images' correction is r²SCAN's.", "cell's_gap_eV": 2.6, "level_(+1/−1)_with_the_first_form_at_−1,_from_the_conduction_edge_eV": 0.69}], "notes": ["At charge +1, the film doesn't go back once the defect is undone, but in r²SCAN stays 0.23 eV over where it began.", "In the first form at −1, it settled outside the places or the bonding that were searched, and the values are for where it went.", "In the second form at −1, in r²SCAN, the highest filled level lies over the conduction edge or within 0.3 eV of it, so in a larger cell the band may take its electrons."], "note_on_the_runs": "A run of rough relaxations has up to four, with the time of all and the steps of the longest.", "run_times": ["rough r²SCAN relaxations of a search, in our DFT code, 34 runs (171 to 172 atoms): 37 to 616 s each on 8 vCPUs (AMD EPYC, Intel Xeon).", "relaxations with a learned potential, and not DFT, 2 runs (172 atoms): 7 s each on one shared H100.", "r²SCAN relaxation and single point, in our DFT code, 5 runs (171 to 172 atoms): 177 to 496 s each on 8 vCPUs (AMD EPYC, Intel Xeon).", "single points in HSE06, DD-PBE0, HISS, with the search for lower states, in our DFT code, 2 runs (172 atoms): 43 s each on one H200.", "HSE06 relaxation and single point, in our DFT code, 3 runs (171 to 172 atoms): 21 to 40 s each on one H200.", "r²SCAN force constants by finite differences, in our DFT code, 3 runs (172 atoms): 431 to 1,294 s each on 8 vCPUs (AMD EPYC, Intel Xeon).", "the molecule H₂ in each method, in our DFT code (2 atoms): 179 s on 8 vCPUs (AMD EPYC).", "rough r²SCAN relaxations of a search, in our DFT code, 26 runs (171 to 172 atoms): 280 to 2,688 s each on 4 vCPUs (AMD EPYC, Intel Xeon).", "single points in HSE06, DD-PBE0, HISS, with the search for lower states, in our DFT code, 2 runs (171 to 172 atoms): 43 to 49 s each on one H100.", "HSE06 relaxation and single point, in our DFT code (172 atoms): 47 s on one H100.", "single point with r²SCAN, then GW, in our DFT code (171 atoms): 41 s on one H200.", "single point with r²SCAN, then the RPA, in our DFT code, 2 runs (172 atoms): 88 to 89 s each on one H200.", "single points in r²SCAN, HSE06, DD-PBE0, HISS, with the search for lower states, in our DFT code (171 atoms): 126 s on one H200.", "single points in HSE06, with the search for lower states, in our DFT code (171 atoms): 46 s on one H200."]}